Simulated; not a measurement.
{"formula": "Ba2PtHfO6", "space_group": "Fm-3m", "property": "lattice thermal conductivity", "of": {"temperature_K": 300}, "method": {"name": "the phonons' Boltzmann equation with three-phonon, four-phonon and isotope scattering, and wave-like tunnelling between branches, on forces from r²SCAN", "program": "The DFT code, phono3py 4.13 and FourPhonon 1.3, with our own scripts for the force constants", "known_error": "In our test of r²SCAN near 300 K on 44 crystals that are bonded in three dimensions, it lay typically 13% above single crystals' measured values and 50% above polycrystals', and one in ten was off by a factor of 2."}, "notes": ["The crystal is taken as perfectly ordered, and any mixing of its elements on one kind of site, as in a solid solution, would usually lower the conductivity, and greatly if their masses differ widely.", "The conductivity is a mean over directions, for the perfect lattice as it is at 0 K, whether or not that survives to this temperature.", "The force constants were fitted to the forces in 52 randomly displaced supercells, with Born charges found by perturbation theory with r²SCAN.", "The strongest bonds set the cubic forces' share, which says little of a loosely held atom.", "The carriers' medians are weighted by the heat that each mode carries, and that of the free path needn't be the product of the other two. These medians follow whichever modes still carry the heat, so more scattering can raise them.", "Branches are counted from the lowest at each wavevector.", "The phonons' mesh has 729 wavevectors, and a listed mode's share of the heat is that of all its equivalent wavevectors together. The modes nearest Γ also stand for the longer waves that the mesh misses, so their shares, and those of the lowest frequencies, depend on the mesh.", "Tunnelling between branches is in the conductivity, and is left out of the shares of the heat and of the medians.", "Wavevectors q are in the reciprocal axes of the conventional cell.", "The values leave out spin–orbit coupling.", "The remaining notes are on the crystal's structure and ground state.", "In our tests on compounds of Rh, Ir, Pd, Pt or Au with oxygen or a halogen, the gap in r²SCAN was typically 30 to 50% narrower than HSE06's, which may itself be too wide.", "With spin–orbit coupling a gap in r²SCAN is usually too narrow, so it needn't be nearer the real one than the gap without."], "values": {"conductivity_W_per_m_K": 8.9, "isotopically_pure_conductivity_W_per_m_K": 9.0, "conductivity_in_100_nm_grains_W_per_m_K": 6.0, "frequency_below_which_heat_is_carried_in_100_nm_grains_cm-1": {"50%": 108, "90%": 251}, "percent_of_heat_by_the_lowest_three_branches_in_100_nm_grains": 47, "lattice_thermal_diffusivity_mm2_per_s": 3.6, "isochoric_heat_capacity_MJ_per_m3_K": 2.45, "heat_carriers": {"median_free_path_nm": 28, "median_speed_km_per_s": 2.8, "median_lifetime_ps": 12, "percent_of_heat_capacity_that_carries_half_the_heat": 1.5}, "frequency_below_which_heat_is_carried_cm-1": {"50%": 77, "90%": 214}, "percent_of_heat_by_frequency_cm-1": {"0 to 50": 31, "50 to 100": 31, "100 to 150": 15, "150 to 200": 12, "200 to 250": 5, "250 to 300": 2, "over 300": 5}, "percent_of_heat_by_branch": {"1": 20, "2": 18, "3": 24, "4": 2, "5": 1, "6": 2, "7 to 30": 33}, "modes_that_carry_the_most_heat": [{"branch": 3, "at": "q = (1/9, 1/9, 1/9)", "equivalent_wavevectors": 8, "frequency_cm-1": 44, "speed_km_per_s": 5.5, "lifetime_ps": 41, "percent_of_heat": 8.6}, {"branch": 1, "at": "q = (1/9, 1/9, 1/9)", "equivalent_wavevectors": 8, "frequency_cm-1": 28, "speed_km_per_s": 3.4, "lifetime_ps": 61, "percent_of_heat": 4.8}, {"branch": 2, "at": "q = (1/9, 1/9, 1/9)", "equivalent_wavevectors": 8, "frequency_cm-1": 28, "speed_km_per_s": 3.4, "lifetime_ps": 61, "percent_of_heat": 4.8}, {"branch": 3, "at": "q = (1/3, 1/9, 1/9)", "equivalent_wavevectors": 24, "frequency_cm-1": 85, "speed_km_per_s": 5.0, "lifetime_ps": 13, "percent_of_heat": 4.7}, {"branch": 3, "at": "q = (2/9, 0, 0)", "equivalent_wavevectors": 6, "frequency_cm-1": 55, "speed_km_per_s": 5.8, "lifetime_ps": 24, "percent_of_heat": 4.0}, {"branch": 3, "at": "q = (2/9, 2/9, 0)", "equivalent_wavevectors": 12, "frequency_cm-1": 72, "speed_km_per_s": 5.3, "lifetime_ps": 17, "percent_of_heat": 3.9}, {"branch": 1, "at": "q = (1/3, 1/9, 1/9)", "equivalent_wavevectors": 24, "frequency_cm-1": 47, "speed_km_per_s": 2.9, "lifetime_ps": 19, "percent_of_heat": 2.4}, {"branch": 2, "at": "q = (1/3, 1/9, 1/9)", "equivalent_wavevectors": 24, "frequency_cm-1": 48, "speed_km_per_s": 2.9, "lifetime_ps": 18, "percent_of_heat": 2.3}], "heat_capacity_weighted_anharmonic_linewidth_percent_of_frequency": 1.4, "cubic_forces_at_classical_thermal_displacements_percent_of_harmonic": 14, "four_phonon_percent_of_heat_carrying_phonons_scattering": 5, "tunnelling_percent_of_conductivity": 4}, "structure": {"cell": {"a": 8.187}, "sites": [["Ba", "8c", 0.25, 0.25, 0.25], ["Pt", "4a", 0, 0, 0], ["Hf", "4b", 0.5, 0.5, 0.5], ["O", "24e", 0.2474, 0, 0]], "relaxed_in": "r²SCAN", "starting_structure": "a calculated one from the Alexandria database"}, "ground_state": {"method": "r²SCAN", "program": "dft", "energy_above_hull_meV_per_atom": 0, "magnetic_order": "none"}, "notes_on_the_results": {"notes": ["The conductivity would be 6% higher without four-phonon scattering, and 1% higher in the relaxation-time approximation.", "Our own correction for the longest sound waves, which phono3py's mesh samples poorly, gives 13% of the conductivity.", "The grains' walls are taken to scatter every phonon. The conductivity in grains includes 0.35 W/(m K) of tunnelling, which was calculated again with the walls' scattering added to the modes' widths.", "Tunnelling isn't calculated again for the mean values without four-phonon scattering and with one isotope of each element, but is held at 0.35 W/(m K).", "By the fitted force constants, the lowest optical mode at Γ is 121 cm⁻¹, with 100% of its kinetic energy on Ba; and the lowest mode of the waves that double the cell, at L, is 87 cm⁻¹, moving the atoms mostly across the wavevector, with 72% of its kinetic energy on Ba and 26% on Hf. A mode can be low because its atoms are heavy, so these shares needn't show which atom is held most loosely.", "A separate calculation of its harmonic spectrum, by frozen waves, found no imaginary mode at its own wavevectors."]}, "run_times": {"this_property": ["Drawing of randomly displaced supercells: 1 s on 4 vCPUs (AMD EPYC).", "r²SCAN single point, 34 runs: from 12 s (30 atoms, 9 k-points) to 46 s (40 atoms, 12 k-points) on 4 vCPUs, summing to 16 min.", "r²SCAN single point, 22 runs (50 atoms): from 6 s (2×2×2 k-mesh) to 12 s (9 k-points) on 16 vCPUs (AMD EPYC), summing to 3.5 min.", "r²SCAN DFPT permittivity and Born charges with their ground state (10 atoms, 5×5×5 k-mesh, 7×7×7 k-mesh for the density and further k-points of its own for the field's response): 52 s on 4 vCPUs (AMD EPYC).", "phono3py and FourPhonon, phonon Boltzmann transport with three-phonon scattering and randomly sampled four-phonon processes, after a fit of force constants to given forces (10 atoms, 729 three-phonon q-points): 56 s on 16 vCPUs (AMD EPYC).", "Together these used 2.3 vCPU-hours."]}}